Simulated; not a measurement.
{"formula": "Mg2IrZn2", "space_group": "C2/c", "property": "Bader charges", "method": {"name": "r²SCAN, with Bader's analysis of the density", "program": "our DFT code", "known_error": "In our tests on over 100 crystals, our DFT code's and VASP's mean charges of an element differed by 0.01 e in the median, and by about 0.3 e at most, in perchlorates, where our DFT code's match a calculation with all the electrons."}, "notes": ["A Bader charge is not an oxidation state: in a salt it's usually smaller, and in an alloy it also counts how the atoms share the space.", "Our own script averages the atoms' charges, and gives any maximum of the density on a bond between two like atoms of a non-metal or metalloid to those atoms.", "Electrons between the atoms, as in an electride, count as an atom's unless the density has a maximum there.", "The values leave out spin–orbit coupling."], "values": {"mean_charges_e": {"Mg": 1.55, "Ir": -2.42, "Zn": -0.34}, "mean_basin_volumes_Å3": {"Mg": 5.9, "Ir": 30.7, "Zn": 17.6}}, "structure": {"cell": {"a": 9.692, "b": 4.846, "c": 7.053, "beta": 110.46}, "sites": [["Mg", "8f", 0.1957, 0.1362, 0.1424], ["Ir", "4e", 0, 0.8159, 0.25], ["Zn", "8f", 0.081, 0.3298, 0.4404]], "relaxed_in": "r²SCAN", "starting_structure": "a calculated one from the Alexandria database"}, "ground_state": {"method": "r²SCAN", "program": "our DFT code", "energy_above_hull_meV_per_atom": 102, "magnetic_order": "none"}, "run_times": {"this_property": ["Our DFT code, r²SCAN single point with Bader charges (10 atoms, 540 k-points): 8 s on 16 vCPUs (AMD EPYC)."]}}